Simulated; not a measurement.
{"material": "amorphous SiO₂/largely crystalline HfO₂ with an oxide layer of 50% B and 50% V", "family": "dipole layers between amorphous silica and largely crystalline hafnia", "design": {"dopant": "B", "codopant": "V", "share": 50}, "added_cations_1e14_per_cm2": {"B": 3.63, "V": 3.63}, "method": "Learned potentials made this structure. NEP89 quenched the two films, and PET-MAD relaxed them, and then, with every mass set to 25 u, melted the middle of the stack at 5000 K, held it at 3200 K for 4.5 ps, cooled it to 1400 K in 9 ps and then to 100 K, and relaxed it. r²SCAN at 500 eV (PAW, Γ point, dipole correction) then relaxed it for up to 12 steps, towards 0.12 eV/Å. Atoms tagged 0 stayed where the potentials put them, and those tagged 2 moved as one body. The undoped stacks' and crystalline oxides' values were calculated beforehand in the DFT code, with the same PAW files. A threshold shift is the vacuum step of a blank, which is the same stack with a layer of HfO₂, less this stack's.", "check_against_measurements": "This method missed its check: for six elements, differences between mean shifts were 0.32 V off, where 0.25 was allowed and predicting no change gives 0.44. That supports a large change's direction, and not its size. The other quantities are unchecked. No measured shift was compared for B. No measured shift was compared for V.", "limits": "There is no silicon channel, gate metal or fixed charge, and the layer was put at the interface by hand. The potentials have no explicit long-range electrostatics. PET-MAD's energies favour large dipoles more than r²SCAN's do, so it probably exaggerates differences between layers. The slab's free faces can set its gap. The melt's height is fixed by an assumed volume for each oxide, which the added thickness mostly repeats.", "note": "This is one small glass. Its step scatters from glass to glass by 0.6 to 1.2 V, depending on the layer, so only the mean of many is a prediction. A state's shares are as the DFT code divides it among the atoms, and another division would give other shares.", "zero_of_the_shifts": "The blank only adds HfO₂ to HfO₂, which should shift nothing, yet its vacuum step lies 0.26 ± 0.05 V from that of the stack with no layer, for an unknown cause. So the zero of these shifts is unsure by about that much, and those from the blank were mostly more negative than the measured ones. This layer's mean shift is negative from the blank and positive from the stack with no layer, so the calculation doesn't show which way it moves a threshold.", "threshold_shift_of_all_cells_V": {"mean": -0.164, "standard_error": 0.074, "cells": 119, "mean_from_the_stack_with_no_layer": 0.111}, "r2SCAN": {"vacuum_step_hafnia_less_silica_eV": -1.021, "slab_gap_eV": 1.839, "highest_filled_state_shares": {"O": 0.96, "Si": 0.0, "Hf": 0.04, "B": 0.0, "V": 0.0}, "lowest_empty_state_shares": {"O": 0.26, "Si": 0.0, "Hf": 0.02, "B": 0.02, "V": 0.7}, "threshold_shift_V": 0.045, "largest_force_left_eV_per_angstrom": 0.107, "dopants": {"B": {"effective_coordination_number": 2.73, "oxygen_bond_angstrom": 1.344, "share_of_its_oxygens_on_Si": 0.22, "share_of_its_oxygens_on_Hf": 0.22}, "V": {"effective_coordination_number": 3.85, "oxygen_bond_angstrom": 1.722, "share_of_its_oxygens_on_Si": 0.06, "share_of_its_oxygens_on_Hf": 0.71}}, "Si_O_Si_bridges": 46, "oxygens_on_one_Si": 4, "O_O_bonds": 0}, "structure_from_the_learned_potentials": {"cell_angstrom": [10.5, 10.5, 30.0], "elements": "O O O O O O Si O Si Si Si O O O O O Si Si Si O O O O O O Si Si Si O O O Si O O O O Si O O O O Si O O O O Si Si O O Si Si O O Si O O O O O Si Si Si Si O O O Si O O O Si O O Hf O O Hf O Hf O O O Hf O Hf O O O O Hf O Hf Hf Hf Hf O O O O O O Hf O O O Hf O Hf O O O O Hf O O Hf Hf O O O Hf O O Hf O Hf O O O Hf Hf O O O Hf Hf O O O O Hf O O B O O O B O O O O V O O O B O O O V O V V O B O", "tags": "101110011011010001010010011000100001011110010000100011110011111001010101211122122221221112212111211211222111121122221212211221122111221221112221111111111111111111111111", "positions_angstrom": [[7.727, 2.506, 10.205], [5.072, 6.774, 6.746], [5.947, 5.772, 10.048], [7.955, 4.351, 11.938], [1.282, 0.638, 12.161], [7.881, 7.636, 6.409], [1.552, 8.604, 6.752], [7.109, 8.054, 11.156], [4.338, 5.902, 9.894], [4.148, 9.952, 6.584], [6.912, 9.644, 11.264], [4.102, 7.497, 10.132], [2.979, 3.093, 6.654], [2.942, 2.845, 12.261], [3.766, 5.393, 8.476], [9.77, 1.144, 8.841], [4.413, 2.364, 6.885], [4.181, 8.462, 11.444], [8.202, 1.289, 9.245], [3.606, 4.908, 10.896], [1.189, 4.68, 8.235], [5.832, 3.13, 6.577], [3.217, 10.434, 18.497], [2.469, 7.542, 7.616], [9.342, 5.638, 5.688], [0.75, 6.808, 11.869], [2.85, 1.249, 12.089], [9.357, 4.074, 6.135], [6.7, 7.83, 8.601], [0.802, 9.751, 7.615], [0.995, 6.621, 10.244], [0.252, 5.694, 9.096], [4.373, 0.968, 6.037], [9.897, 6.681, 8.096], [2.63, 5.498, 6.153], [8.412, 6.281, 10.144], [3.447, 0.871, 9.038], [7.433, 1.946, 12.79], [0.558, 9.783, 10.113], [5.527, 3.272, 11.704], [9.985, 5.889, 12.288], [7.42, 2.819, 6.857], [1.883, 1.278, 8.855], [4.163, 4.931, 13.372], [0.444, 3.66, 6.047], [4.423, 2.023, 8.473], [1.805, 4.212, 6.779], [0.62, 0.262, 8.854], [7.654, 10.104, 12.633], [3.784, 10.035, 8.177], [9.432, 7.019, 6.556], [6.34, 7.835, 7.023], [5.276, 9.667, 11.35], [10.032, 4.526, 10.035], [7.012, 6.996, 9.952], [2.036, 6.422, 12.759], [8.34, 2.939, 5.449], [7.462, 1.465, 7.79], [4.45, 7.505, 12.717], [3.566, 0.909, 10.67], [4.107, 3.955, 12.089], [9.063, 5.197, 11.146], [3.492, 6.422, 13.484], [3.541, 6.37, 7.201], [8.438, 3.956, 7.533], [7.569, 10.466, 10.009], [2.795, 9.296, 5.879], [7.12, 3.007, 11.631], [5.598, 9.187, 6.459], [0.32, 8.357, 12.168], [0.24, 7.899, 6.012], [1.173, 9.58, 11.57], [7.951, 3.012, 22.533], [2.248, 5.274, 17.114], [8.129, 6.258, 20.36], [7.983, 1.732, 18.244], [7.95, 10.013, 22.534], [4.112, 1.258, 23.03], [8.433, 9.898, 19.446], [1.447, 6.507, 24.125], [7.995, 1.26, 24.49], [10.479, 6.509, 22.731], [10.478, 3.009, 22.733], [5.128, 3.166, 20.519], [2.742, 4.758, 24.501], [1.447, 3.007, 24.126], [6.064, 6.213, 17.737], [3.992, 8.442, 20.77], [6.8, 1.577, 20.424], [7.994, 4.76, 24.488], [6.702, 3.007, 24.12], [0.282, 10.063, 17.985], [9.364, 4.758, 23.018], [0.789, 2.942, 20.699], [1.462, 1.105, 17.962], [2.868, 10.196, 20.47], [0.301, 1.258, 24.546], [3.634, 6.594, 18.95], [9.307, 7.838, 20.857], [5.555, 1.257, 24.551], [5.841, 9.968, 18.503], [1.207, 9.45, 14.354], [1.448, 10.007, 24.126], [0.3, 4.759, 24.547], [2.701, 6.511, 22.544], [0.625, 6.743, 18.863], [8.245, 3.075, 19.962], [6.787, 4.338, 20.549], [0.654, 4.867, 18.037], [10.477, 10.007, 22.735], [4.69, 4.362, 16.174], [1.529, 4.729, 20.082], [5.225, 10.008, 22.738], [6.701, 6.507, 24.119], [2.742, 1.261, 24.502], [5.554, 8.257, 24.551], [2.244, 6.632, 20.33], [9.365, 1.258, 23.018], [0.317, 2.89, 18.633], [2.7, 3.012, 22.543], [7.952, 6.512, 22.533], [4.484, 10.15, 16.84], [4.028, 4.686, 20.974], [2.742, 8.26, 24.5], [4.114, 8.257, 23.028], [3.294, 0.665, 13.559], [3.934, 6.15, 16.797], [5.554, 4.758, 24.551], [7.994, 8.259, 24.488], [4.104, 1.313, 20.939], [10.145, 8.552, 19.15], [5.135, 7.98, 19.159], [0.3, 8.256, 24.548], [5.226, 3.008, 22.738], [9.464, 4.561, 20.884], [6.702, 10.006, 24.12], [9.365, 8.258, 23.018], [9.578, 1.819, 20.835], [1.44, 8.636, 20.27], [6.498, 7.263, 20.246], [5.226, 6.507, 22.736], [4.112, 4.757, 23.03], [2.7, 10.014, 22.544], [1.585, 1.217, 20.029], [8.04, 0.797, 13.176], [2.588, 0.199, 16.161], [4.441, 8.178, 17.165], [8.364, 4.882, 18.586], [9.685, 1.808, 14.79], [8.982, 2.925, 15.14], [2.712, 9.103, 11.567], [7.856, 4.83, 16.038], [7.499, 7.494, 15.86], [7.25, 0.49, 19.109], [2.811, 2.593, 17.346], [8.547, 7.288, 18.312], [9.071, 0.807, 14.075], [9.045, 4.115, 15.824], [0.522, 1.592, 15.128], [5.136, 1.52, 16.331], [10.161, 4.65, 16.339], [1.815, 0.375, 14.605], [6.089, 9.556, 15.532], [4.447, 2.917, 17.028], [7.689, 6.034, 17.332], [3.456, 6.817, 15.023], [6.795, 8.515, 15.666], [5.204, 3.115, 18.541]]}, "structure_after_r2SCAN": {"cell_angstrom": [10.5, 10.5, 30.0], "elements": "O O O O O O Si O Si Si Si O O O O O Si Si Si O O O O O O Si Si Si O O O Si O O O O Si O O O O Si O O O O Si Si O O Si Si O O Si O O O O O Si Si Si Si O O O Si O O O Si O O Hf O O Hf O Hf O O O Hf O Hf O O O O Hf O Hf Hf Hf Hf O O O O O O Hf O O O Hf O Hf O O O O Hf O O Hf Hf O O O Hf O O Hf O Hf O O O Hf Hf O O O Hf Hf O O O O Hf O O B O O O B O O O O V O O O B O O O V O V V O B O", "tags": "101110011011010001010010011000100001011110010000100011110011111001010101211122122221221112212111211211222111121122221212211221122111221221112221111111111111111111111111", "positions_angstrom": [[7.768, 2.494, 10.226], [5.072, 6.774, 6.746], [6.077, 5.674, 9.93], [7.983, 4.385, 11.94], [1.414, 0.552, 12.19], [7.881, 7.636, 6.409], [1.552, 8.604, 6.752], [7.053, 8.028, 11.147], [4.454, 5.762, 9.884], [4.148, 9.952, 6.584], [6.908, 9.627, 11.243], [4.218, 7.325, 10.254], [2.979, 3.093, 6.654], [3.088, 2.756, 12.415], [3.766, 5.393, 8.476], [9.77, 1.144, 8.841], [4.413, 2.364, 6.885], [4.224, 8.406, 11.471], [8.202, 1.289, 9.245], [3.835, 4.64, 10.829], [1.189, 4.68, 8.235], [5.832, 3.13, 6.577], [3.918, 10.07, 18.506], [2.469, 7.542, 7.616], [9.342, 5.638, 5.688], [0.842, 6.764, 11.877], [2.957, 1.175, 12.122], [9.357, 4.074, 6.135], [6.7, 7.83, 8.601], [0.802, 9.751, 7.615], [1.044, 6.582, 10.242], [0.252, 5.694, 9.096], [4.373, 0.968, 6.037], [9.897, 6.681, 8.096], [2.63, 5.498, 6.153], [8.498, 6.372, 10.213], [3.447, 0.871, 9.038], [7.9, 1.935, 12.8], [0.523, 9.807, 10.133], [5.689, 3.064, 11.912], [10.079, 5.846, 12.308], [7.42, 2.819, 6.857], [1.883, 1.278, 8.855], [4.338, 4.939, 13.312], [0.444, 3.66, 6.047], [4.423, 2.023, 8.473], [1.805, 4.212, 6.779], [0.62, 0.262, 8.854], [7.655, 10.09, 12.601], [3.784, 10.035, 8.177], [9.432, 7.019, 6.556], [6.34, 7.835, 7.023], [5.277, 9.647, 11.337], [10.014, 4.532, 10.021], [7.056, 6.976, 9.933], [2.137, 6.335, 12.747], [8.34, 2.939, 5.449], [7.462, 1.465, 7.79], [4.432, 7.59, 12.852], [3.609, 0.92, 10.657], [4.273, 3.83, 12.146], [9.107, 5.221, 11.171], [3.568, 6.374, 13.533], [3.541, 6.37, 7.201], [8.438, 3.956, 7.533], [7.572, 10.449, 9.99], [2.795, 9.296, 5.879], [7.29, 2.95, 11.713], [5.598, 9.187, 6.459], [0.413, 8.313, 12.173], [0.24, 7.899, 6.012], [1.237, 9.54, 11.536], [8.723, 2.566, 22.578], [2.725, 4.934, 17.246], [8.94, 5.808, 20.378], [8.732, 1.258, 18.183], [8.722, 9.567, 22.579], [4.884, 0.812, 23.075], [9.147, 9.47, 19.484], [2.219, 6.061, 24.17], [8.766, 0.814, 24.535], [11.251, 6.063, 22.776], [11.25, 2.563, 22.778], [5.96, 2.725, 20.548], [3.513, 4.312, 24.546], [2.219, 2.561, 24.171], [6.897, 5.852, 17.762], [4.803, 7.995, 20.761], [7.612, 1.134, 20.381], [8.766, 4.314, 24.533], [7.473, 2.561, 24.165], [0.982, 9.661, 18.045], [10.136, 4.312, 23.063], [1.603, 2.52, 20.832], [2.142, 0.685, 18.079], [3.702, 9.761, 20.513], [1.073, 0.812, 24.591], [4.357, 6.162, 18.929], [10.046, 7.434, 20.919], [6.326, 0.811, 24.596], [6.542, 9.506, 18.498], [1.783, 9.021, 14.258], [2.219, 9.561, 24.171], [1.072, 4.313, 24.592], [3.472, 6.065, 22.589], [1.311, 6.307, 19.052], [9.154, 2.559, 19.886], [7.647, 3.826, 20.356], [1.124, 4.427, 18.196], [11.249, 9.562, 22.78], [5.19, 4.04, 16.239], [2.326, 4.265, 20.138], [5.997, 9.562, 22.783], [7.473, 6.061, 24.164], [3.514, 0.815, 24.548], [6.326, 7.811, 24.596], [3.006, 6.184, 20.36], [10.136, 0.812, 23.063], [0.9, 2.448, 18.824], [3.471, 2.566, 22.588], [8.724, 6.066, 22.578], [5.108, 9.723, 16.854], [4.879, 4.247, 21.023], [3.514, 7.814, 24.545], [4.885, 7.812, 23.074], [3.54, 0.471, 13.487], [4.33, 5.8, 16.759], [6.326, 4.312, 24.596], [8.765, 7.813, 24.533], [4.927, 0.85, 20.987], [10.922, 8.15, 19.258], [5.927, 7.476, 19.134], [1.072, 7.811, 24.593], [5.997, 2.562, 22.783], [10.262, 4.097, 20.923], [7.473, 9.561, 24.165], [10.137, 7.812, 23.063], [10.363, 1.338, 20.925], [2.239, 8.227, 20.316], [7.27, 6.748, 20.248], [5.998, 6.061, 22.782], [4.884, 4.311, 23.075], [3.471, 9.568, 22.589], [2.387, 0.809, 20.117], [8.289, 0.676, 13.138], [3.189, -0.323, 16.148], [5.129, 7.74, 17.134], [9.39, 4.598, 18.554], [10.081, 1.351, 14.748], [9.474, 2.514, 15.121], [2.751, 9.026, 11.376], [8.662, 4.537, 16.062], [8.291, 7.213, 15.887], [7.97, 0.03, 19.072], [3.24, 2.189, 17.139], [9.328, 6.99, 18.317], [9.355, 0.463, 13.98], [9.74, 3.651, 15.845], [0.881, 1.015, 15.123], [5.636, 1.155, 16.336], [10.918, 3.961, 16.382], [2.282, -0.049, 14.679], [6.787, 9.214, 15.576], [4.903, 2.536, 17.021], [8.484, 5.792, 17.295], [3.564, 6.582, 15.113], [7.543, 8.211, 15.71], [5.495, 2.622, 18.612]]}, "run_times": ["melt and quench of 2 cells with the learned potential PET-MAD, 64 runs (168 atoms): 3,073 to 8,856 s each on 4 vCPUs (AMD EPYC, Intel Xeon).", "r²SCAN relaxation, 128 runs (168 atoms): 133 to 904 s each on 16 vCPUs (AMD EPYC, Intel Xeon).", "HSE06 single point, 4 runs (168 atoms): 426 to 1,150 s each on 16 vCPUs (AMD EPYC, Intel Xeon)."]}